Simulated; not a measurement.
{"formula": "U2ClF6", "space_group": "C2/m", "property": "effective masses", "method": {"name": "r²SCAN+U without spin–orbit coupling or phonons, as the bare bands' conductivity masses, averaged over each edge's carriers at 300 K", "program": "The DFT code and BoltzTraP2 26.3.1", "known_error": "Our tests don't cover masses that fail their checks, or that are from a gap under 0.1 eV."}, "notes": ["Carrier masses, by BoltzTraP2 on the DFT code's bands in r²SCAN+U without spin–orbit coupling, whose gap is 0.06 eV. They are averaged over the carriers in all of a band edge's valleys at 300 K, with one relaxation time. Below, k is in the reciprocal axes of the conventional cell. The figures in these notes are only a guide, and aren't given as values.", "Values are capped at 50 mₑ. A heavier mass is only rough, and the interpolation's noise can make it far too light.", "These masses can depend strongly on the U, and with the same U two codes differed by a quarter in one of our tests. Real carriers in such a crystal may hop as small polarons, which are left out.", "In reality an actinide's 5f bands are much changed by spin–orbit coupling and by correlation, which are left out, so the figures for any edge that is made of them are only a rough guide.", "The remaining notes are on the crystal's structure and ground state.", "The ground state's moments on uranium are the spins alone, without the orbital moments that spin–orbit coupling brings. The real moments on uranium, and their order, may be quite different, or they may vanish.", "An order of f orbitals can distort a crystal far more here than it really does.", "In our tests on UO₂, CeO₂ and CeF₃, the gap in r²SCAN+U was about 1 to 3 eV too narrow (against the measured gaps in Chen and Kaltsoyannis, J. Phys. Chem. C 126, 11426, 2022; Lukens et al., Chemical Science, 2023; and Itoh et al., Journal of Luminescence, 2009).", "r²SCAN+U can choose the wrong magnetic order, or give one to a crystal that really has none."], "caution": "Some of these results are doubtful; see the notes after them.", "values": {"electron_mass_mₑ": null, "hole_mass_mₑ": null}, "structure": {"cell": {"a": 8.323, "b": 9.424, "c": 4.189, "beta": 118.75}, "sites": [["U", "4g", 0, 0.2912, 0], ["Cl", "2a", 0, 0, 0], ["F", "4i", 0.3355, 0, 0.8045], ["F", "8j", 0.1671, 0.2828, 0.6715]], "relaxed_in": "r²SCAN+U (U = 1 eV on uranium)", "starting_structure": "a calculated one from the Alexandria database"}, "ground_state": {"method": "r²SCAN+U", "program": "dft", "energy_above_hull_meV_per_atom": 28, "magnetic_order": "ferromagnetic", "kind_of_order_is_decided_in_this_method": false}, "notes_on_the_results": {"notes": ["Electrons, whose edge lies at a point near k = (0.28, 1, −0.4): 0.76 mₑ along b, 11.1 at 8° from c and 64 at 8° from the normal to the bc plane, with a harmonic mean of 2.10. Their density-of-states mass, that of one band with both spins which would hold as many carriers as all their valleys do, is 4.85 mₑ. At the edge's own wavevector, the next band of its spin lies 1.52 eV higher. Among the states within 0.1 eV of the edge, that vertical distance falls to about 1.40 eV. The other spin's edge lies about 2.19 eV higher.", "Holes, whose edge lies at a point near k = (0.57, 0, 0.01): 2.70 mₑ along b, 18.4 along c and 190 normal to the bc plane, with a harmonic mean of 6.98. Their density-of-states mass, that of one band with both spins which would hold as many carriers as all their valleys do, is 8.78 mₑ. At the edge's own wavevector, the next band of its spin lies 0.63 eV lower. Among the states within 0.1 eV of the edge, that vertical distance falls to about 0.52 eV. The other spin's edge lies about 3.17 eV lower.", "With a gap under 0.1 eV the masses are unsure, since a slight error in the levels could close it, or change a light mass greatly.", "The remaining notes are on the crystal's structure and ground state.", "The crystal's relaxation began in space group Immm with 9 atoms in the primitive cell, and didn't keep that symmetry.", "The magnetic order is undecided, since the lowest states are too close to rank with confidence."]}, "run_times": {"this_property": ["r²SCAN+U single point with band energies, 6 runs (9 atoms, 720 k-points, spin-polarised): from 65 s (bands at 2 k-points) to 2.4 min (bands at 258 k-points) on 16 vCPUs, summing to 9.8 min.", "BoltzTraP2, band interpolation and Boltzmann transport (9 atoms, 2 bands, 627 irreducible k-points): 11 s on 4 vCPUs (Intel Xeon).", "Together these used 2.6 vCPU-hours."]}}